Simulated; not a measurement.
{"formula": "C12H9Cl4NO", "space_group": "P-1", "property": "refractive index and optical absorption", "method": {"name": "r²SCAN+rVV10 by independent particles, moved to HSE06's gap, without excitons, local fields, phonons or spin–orbit coupling", "program": "dft", "known_error": "In our tests on three crystals of molecules or rare-gas atoms the refractive index was 6 to 9% too high, partly because their relaxed cells are denser than the measured ones."}, "notes": ["Local fields, which are strong in a molecule or a molecular ion, would lower the index most along its bonds, and can halve the birefringence, though they hardly changed a carbonate's.", "The onsets rest on HSE06's gap, which is too narrow in such crystals, and leave out excitons, which lower a real edge and so take back much of that error, or reverse it. In our two tests, that gap lay 0.3 and 0.4 eV above the measured edge of absorption.", "The remaining notes are on the crystal's structure and ground state.", "In a crystal of molecules, the gap in r²SCAN+rVV10 was typically 35 to 45% narrower than by G₀W₀ in our tests."], "values": {"refractive_index_at_long_wavelengths": 1.81, "electronic_permittivity": 3.28, "refractive_index_at_589_nm": 1.86, "refractive_index_at_589_nm_by_polarisation": {"at 4° from a": 1.77, "at 39° from c": 1.83, "at 53° from b": 1.97}, "birefringence_at_long_wavelengths": 0.18, "birefringence_at_589_nm": 0.202, "abbe_number": 22, "onset_of_direct_absorption_at_1_per_μm_eV": 4.47, "onset_above_band_gap_eV": 0.0, "onset_of_direct_absorption_at_10_per_μm_eV": 4.53, "direct_absorption_at_589_nm_per_μm": 0, "efficiency_of_an_ideal_solar_cell_0.5_μm_thick_by_direct_absorption_percent": 0.0}, "structure": {"cell": {"a": 7.089, "b": 9.268, "c": 10.701, "alpha": 98.82, "beta": 107.71, "gamma": 102.66}, "sites": [["C", "2i", 0.029, 0.1329, 0.3996], ["C", "2i", 0.0727, 0.2555, 0.5065], ["C", "2i", 0.0828, 0.6766, 0.4906], ["C", "2i", 0.1561, 0.352, 0.9932], ["C", "2i", 0.1607, 0.9209, 0.7041], ["C", "2i", 0.1756, 0.3966, 0.8787], ["C", "2i", 0.2346, 0.4578, 0.1173], ["C", "2i", 0.274, 0.5461, 0.8867], ["C", "2i", 0.2748, 0.7276, 0.5926], ["C", "2i", 0.3138, 0.8493, 0.7004], ["C", "2i", 0.3287, 0.6092, 0.1243], ["C", "2i", 0.3526, 0.6546, 0.0094], ["H", "2i", 0.0542, 0.5821, 0.4075], ["H", "2i", 0.1124, 0.3125, 0.7834], ["H", "2i", 0.1902, 1.0161, 0.7868], ["H", "2i", 0.2233, 0.295, 0.5852], ["H", "2i", 0.2889, 0.5805, 0.7969], ["H", "2i", 0.3951, 0.674, 0.5887], ["H", "2i", 0.3815, 0.1321, 0.2157], ["H", "2i", 0.4674, 0.8221, 0.9367], ["H", "2i", 0.4555, -0.008, 0.1452], ["O", "2i", 0.4514, 0.8001, 0.0238], ["N", "2i", 0.5019, 0.8948, 0.8101], ["Cl", "2i", 0.0319, 0.165, 0.9801], ["Cl", "2i", 0.2199, 0.0437, 0.3951], ["Cl", "2i", 0.218, 0.4014, 0.2604], ["Cl", "2i", 0.4194, 0.7442, 0.2742]], "relaxed_in": "r²SCAN+rVV10", "starting_structure": "a measured one from the Crystallography Open Database"}, "ground_state": {"method": "r²SCAN+rVV10", "program": "dft", "energy_above_hull_meV_per_atom": 263, "magnetic_order": "none"}, "notes_on_the_results": {"notes": ["Every transition is moved up by 0.80 eV, which makes the least direct gap 4.47 eV, as in HSE06. That is also its band gap.", "The transition across r²SCAN+rVV10's least direct gap, at Γ, is forbidden or nearly so: its Kane energy 2|p|²/m is under 0.01 eV. The first transition at that point whose mean Kane energy is 1 eV or more lies 0.32 eV higher. But absorption is strong just above that gap, so the transition across the least direct gap doesn't describe the edge.", "Some polarisation reaches 1 per μm at 4.47 eV, and at 4.75 eV all of them do, a spread of 0.28 eV. The first polarisation lies at 33° from c and the last at 33° from a, 87° apart.", "Up to 11 eV, the mean ε₂, smoothed by 0.1 eV, has peaks of 6.4 at 5.4 eV and 1.1 at 7.8 eV."]}, "run_times": {"this_property": ["HSE06 single point with band energies (54 atoms, 12 k-points, bands at 6 k-points): 35 s on 32 vCPUs (Intel Xeon).", "r²SCAN+rVV10 single point with independent-particle optics (54 atoms, 36 k-points, 240 bands, k·p interpolation between the k-points): 40 s on 16 vCPUs (Intel Xeon).", "r²SCAN+rVV10 single point with independent-particle optics (54 atoms, 36 k-points, 1 k-point for the optics, 87 empty bands): 22 s on 16 vCPUs (AMD EPYC).", "Together these used 35 vCPU-minutes."]}}